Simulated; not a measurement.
{"formula": "CaMgIn5", "space_group": "P4/mmm", "property": "Bader charges", "method": {"name": "r²SCAN, with Bader's analysis of the density", "program": "our DFT code", "known_error": "In our tests on over 100 crystals, our DFT code's and VASP's mean charges of an element differed by 0.01 e in the median, and by about 0.3 e at most, in perchlorates, where our DFT code's match a calculation with all the electrons."}, "notes": ["Sites are numbered by element in the order of the structure's list, and are given only where an element's atoms differ by 0.05 e or more.", "A Bader charge is not an oxidation state: in a salt it's usually smaller, and in an alloy it also counts how the atoms share the space.", "Our own script averages the atoms' charges, and gives any maximum of the density on a bond between two like atoms of a non-metal or metalloid to those atoms.", "Electrons between the atoms, as in an electride, count as an atom's unless the density has a maximum there."], "values": {"mean_charges_e": {"Ca": 1.31, "Mg": 1.49, "In": -0.56}, "charges_of_unlike_sites_e": {"In1": -0.33, "In2": -0.61}, "mean_basin_volumes_Å3": {"Ca": 14.7, "Mg": 7.0, "In": 32.4}}, "structure": {"cell": {"a": 4.934, "c": 7.544}, "sites": [["Ca", "1a", 0, 0, 0], ["Mg", "1b", 0, 0, 0.5], ["In", "1c", 0.5, 0.5, 0], ["In", "4i", 0, 0.5, 0.2857]], "relaxed_in": "r²SCAN", "starting_structure": "a calculated one from the Alexandria database"}, "ground_state": {"method": "r²SCAN", "program": "our DFT code", "energy_above_hull_meV_per_atom": 51, "magnetic_order": "none"}, "run_times": {"this_property": ["Our DFT code, r²SCAN single point with Bader charges (7 atoms, 490 k-points): 19 s on 4 vCPUs (Intel Xeon)."]}}